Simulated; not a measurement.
{"formula": "KPbInCl6", "space_group": "P-31c", "property": "relaxed structure and formation energy", "method": {"name": "r²SCAN+rVV10", "program": "dft"}, "notes": ["A learned potential took the relaxation's first steps, and DFT finished it. No distortion of lower symmetry was looked for, except any that an order of spins or orbitals brings, so the crystal may be unstable against one.", "The values with spin–orbit coupling rest on a further run, with no atom moved. All the others leave it out. In our tests on four compounds of Pb, formation energies lay 0.12 eV per atom below measured enthalpies on average without the coupling, and 0.03 below with it.", "The hull is built from a list of measured and predicted phases of these elements, in the same method. Most of those were relaxed by a learned potential and then loosely by DFT, which in a few left the potential's cell as it was.", "Without spin–orbit coupling, which lowers free atoms of Tl, Pb, Bi and Po, the cohesive energy is too high.", "The formation energy is relative to bcc K, fcc Pb, fcc In and Cl₂ molecules.", "Our list of phases has no other structure of this formula, so none was compared.", "Without spin–orbit coupling, the gap in r²SCAN+rVV10 of a halide of Tl or Pb is typically about 10% too narrow."], "structure": {"cell": {"a": 7.13, "c": 12.487}, "sites": [["K", "2b", 0, 0, 0], ["Pb", "2c", "1/3", "2/3", 0.25], ["In", "2d", "2/3", "1/3", 0.25], ["Cl", "12i", 0.0383, 0.3844, 0.632]], "relaxed_in": "r²SCAN+rVV10", "before_relaxation": {"source": "a calculated one from the Alexandria database", "space_group": "P-31c", "cell": {"a": 7.217, "c": 13.252}, "sites": [["K", "2b", 0, 0, 0], ["Pb", "2c", "1/3", "2/3", 0.25], ["In", "2d", "2/3", "1/3", 0.25], ["Cl", "12i", 0.0376, 0.3852, 0.6375]]}}, "values": {"formation_energy_eV_per_atom": -1.635, "energy_above_hull_meV_per_atom": 33, "cohesive_energy_eV_per_atom": 3.25, "band_gap_eV": 4.05, "gap_is_direct": false, "least_direct_gap_eV": 4.16, "density_g_per_cm3": 3.47, "volume_Å3_per_atom": 30.54, "magnetic_order": "none", "formation_energy_with_spin_orbit_eV_per_atom": -1.599, "band_gap_with_spin_orbit_eV": 4.01, "least_direct_gap_with_spin_orbit_eV": 4.05, "dimensions_of_bonding": 3, "is_polar": false, "nearest_neighbours_Å": {"In–Cl": 2.53, "Pb–Cl": 2.89, "K–Cl": 3.09}, "neighbours": {"K": "6 Cl at 3.09 Å [KCl₆ octahedron, angles 86 to 94°]", "Pb": "6 Cl at 2.89 Å [PbCl₆ octahedron, angles 75 to 96°]", "In": "6 Cl at 2.53 Å [InCl₆ octahedron]", "Cl": "1 In at 2.53 Å, 1 Pb at 2.89 Å and 1 K at 3.09 Å"}, "lowest_mixture_of_other_formulas": [{"formula": "K3InCl6", "space_group": "P2_1/c", "share_of_atoms": 0.37, "formation_energy_eV_per_atom": -2.017, "structure_is_from": "the Materials Project"}, {"formula": "PbCl2", "space_group": "Pnma", "share_of_atoms": 0.333, "formation_energy_eV_per_atom": -1.464, "structure_is_from": "the Materials Project"}, {"formula": "InCl3", "space_group": "C2/m", "share_of_atoms": 0.296, "formation_energy_eV_per_atom": -1.461, "structure_is_by_analogy": true}], "energy_above_that_mixture_meV_per_atom": 33}, "notes_on_the_results": {"notes": ["Through its 6 Cl, Pb shares edges with 3 In. Through its 6 Cl, In shares edges with 3 Pb. That count leaves out K.", "No moments survive from a start with parallel spins.", "The band gap is indirect, from a point near k = (0.39, 0, 0) to Γ. The least direct gap lies at a point near k = (0.26, −0.13, 0.04). Here k is in the reciprocal axes of the conventional cell."], "on_the_method": {"known_error": "On compounds with a large volume per atom in our tests, it missed measured formation enthalpies by 0.06 eV per atom and volumes by 1.7% on average. Its competing phases and elements may have used any of our builds. Put on one zero, their energies agreed within 0.13 meV per atom in nine of ten, but about one magnetic run in fifty ended in another state."}}, "run_times": {"relaxation_and_ground_state": ["The learned potential PET-MAD, first guess at the structure, which DFT may not use (18 atoms): 10 s on 4 vCPUs (AMD EPYC).", "r²SCAN+rVV10 single point (18 atoms, 32 k-points, spin-polarised): 8 s on 16 vCPUs (AMD EPYC).", "r²SCAN+rVV10 single point, 2 runs (18 atoms): 9 s (18 k-points) and 12 s (75 k-points) on 4 vCPUs (AMD EPYC).", "r²SCAN+rVV10 relaxation (18 atoms, 32 k-points, 6 steps): 11 s on 16 vCPUs (AMD EPYC).", "r²SCAN+rVV10 single point with band energies, 3 runs (18 atoms, 32 k-points): from 8 s (bands at 25 k-points) to 10 s (bands at 27 k-points) on 16 vCPUs, summing to 26 s.", "r²SCAN+rVV10+SOC single point with band energies (18 atoms, 18 k-points, bands at 11 k-points): 19 s on 16 vCPUs (AMD EPYC).", "Together these used 19 vCPU-minutes."]}}